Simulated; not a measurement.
{"material": "amorphous ZrO₂", "defect": "Tl in place of Zr", "method": "These results are calculated by density functional theory, in the hybrid HSE06 unless a key names another functional. The film is modelled by 6 periodic cells, with no surface, which were chosen from 12 for a low energy and a wide gap. First the learned potential PET-MAD-S 1.6 quenched them from the melt at about 70 K/ps, with springs to keep hot anions from pairing. r²SCAN then aged each by keeping whichever of over 100 local disturbances lowered it, and r²SCAN+rVV10 relaxed it to zero stress. Plain r²SCAN then relaxed its atoms once more. Each site is a random Zr atom of a cell. The film only relaxes about the defect, and isn't melted or annealed with it, so an impurity that was there during growth may be bonded otherwise. Our plane-wave PAW DFT code relaxed each charge at fixed volume and spin, first in r²SCAN (500 eV) from distorted starts and from the neighbouring charges' structures, and then in HSE06 (450 eV) from the best of those, at Γ. Spin–orbit coupling and zero-point motion are left out. Charged cells have Kumagai and Oba's correction, and vertical levels that of Gake et al., both in our own code, with the film's dielectric constants from perturbation theory in r²SCAN, at Γ in one to three of its cells.", "known_error": "In our tests, mostly on vacancies, H and main-group guests in oxides and nitrides, a site's thermodynamic level in HSE06 moved by 0.05 eV in VASP at the same structures (root mean square), by 0.2 in a cell four times as large, and by 0.2 with 60% more starts, which moved a mean of six sites by 0.1. Most hardly moved, and a few by 1 eV or more. Those starts moved HSE06's vertical levels by 0.4 eV, and formation energies in both HSE06 and r²SCAN by 0.2, apart from two sites in Si₃N₄. Where we compared them, HSE06's gaps of such cells lay from about 1.5 eV under measured ones (SiO₂ and AlN) to about 1 over (Nb₂O₅), so whether a level near an edge is in a real film's gap isn't settled.", "check_against_measurements": "In HSE06, eleven vertical levels in amorphous oxides were 0.9 eV from measured absorption, photoemission and detrapping energies (root mean square), which misses our bar of 0.6, though an absorption also has the attraction that these leave out. The error in a change was 1.2 eV, against 2.1 for predicting none. HSE06's thermodynamic levels in two silicate glasses failed against redox potentials in melts: under 80% of pairs were in order, and changes were worse than predicting none. A melt compensates each charge and these cells don't, and the errors follow the defect's charge, by about 1 eV for each unit.", "definitions": "A level is the Fermi level at which two relaxed charges are equal in energy, whatever barrier lies between them. A vertical level keeps the atoms of its first charge, and has no attraction between electron and hole. Each method's edges are its own highest filled and lowest empty levels of the same cell with nothing added. They can be tail states, and they and the film's own traps can lie on the miscoordinated atoms that a fast quench leaves. U is the level at which a charge gains an electron less that at which it loses one. It is given only at sites where every carrier is on or beside the defect, and the spin on the Tl changes in both steps with no bond between anions made or broken, so its mean needn't be the difference of the mean levels. A carrier counts as spread if under about half of it lies in a sphere of 15 atoms' volume. So small a cell can't hold a shallow, hydrogen-like state. A state with no unpaired electron is spin-restricted. Each method has its own state of each charge, which is the lowest that it found, except that one with a spread carrier has to be 0.7 eV lower to count, and one with a carrier trapped elsewhere 0.5 eV. Charges that weren't tried can be lower, as the film itself can trap further carriers. A bond is any contact within 0.45 Å of the covalent radii's sum that no third atom bridges at over 80°. Formation energies have the Fermi level at the method's own valence edge, and exchange atoms with hcp Tl and ω-Zr. They leave out what the glass itself gained, where undoing the defect shows a gain. If the Tl held all the change, its formal valence would be the charge plus 4. An atom's spin or share is that in its Voronoi cell.", "charges_tried": ["0", "−1", "−2", "−3"], "site": "2 of 6", "place_angstrom": [9.7, 1.86, 10.3], "bonds_of_the_Zr_that_was_there_in_r2scan": "O at 2.01, O at 2.07, O at 2.07, O at 2.17, O at 2.22, O at 2.29, O at 2.54 Å", "the_host_cells_atoms_by_number_of_bonds_in_r2scan": {"O": {"2": 3, "3": 43, "4": 26}, "Zr": {"5": 1, "6": 15, "7": 16, "8": 4}}, "structure_before_relaxing_made_from_the_r2scan_host": {"lattice_angstrom": [[10.861, 0.151, -0.11], [0.15, 10.76, 0.045], [-0.113, 0.045, 11.464]], "positions_angstrom": {"O1": [0.73, 4.31, 7.29], "O2": [6.19, 6.11, 2.67], "O3": [8.78, 1.59, 7.95], "O4": [4.35, 8.71, 2.46], "O5": [4.2, 3.57, 3.59], "O6": [9.13, 3.8, 9.23], "O7": [7.6, 9.47, 9.8], "O8": [1.07, 7.69, 3.89], "O9": [5.86, 8.81, 6.15], "O10": [7.68, 1.45, 10.52], "O11": [7.83, 4.8, 4.19], "O12": [6.76, 4.52, 10.33], "O13": [4.13, 9.44, 11.27], "O14": [4.54, 1.29, 11.32], "O15": [1.92, 7.58, 10.97], "O16": [0.41, 2.26, 9.18], "O17": [2.06, 2.89, 0.31], "O18": [6.11, 3.83, 1.19], "O19": [1.89, 5.22, 5.14], "O20": [6.24, 3.5, 5.52], "O21": [0.19, 0.56, 0.43], "O22": [4.6, 7.07, 7.99], "O23": [7.41, 7.14, 4.8], "O24": [0.77, 10.2, 3.79], "O25": [3.66, 10.44, 4.67], "O26": [0.07, 10.2, 6.84], "O27": [3.08, 10.4, 7.68], "O28": [3.69, 4.33, 6.91], "O29": [3.76, 1.9, 5.94], "O30": [10.2, -0.07, 9.42], "O31": [2.92, 2.02, 8.66], "O32": [1.68, 2.32, 4.25], "O33": [6.6, 6.89, 9.81], "O34": [0.8, 1.76, 6.66], "O35": [5.22, 6.02, 5.3], "O36": [10.17, 5.62, 4.28], "O37": [10.24, 1.79, 2.98], "O38": [8.07, 9.63, 7.39], "O39": [2.84, 6.3, 2.16], "O40": [9.06, 10.29, 1.9], "O41": [8.75, 6.04, 10.92], "O42": [6.71, 9.46, 3.83], "O43": [2.85, 5.44, 9.22], "O44": [2.15, 10.86, 10.16], "O45": [7.63, 2.49, 3.04], "O46": [9.8, 7.99, 6.16], "O47": [0.65, 5.04, 10.47], "O48": [8.58, 4.92, 1.79], "O49": [0.96, 8.74, 9.03], "O50": [7.55, 6.92, 7.42], "O51": [1.6, 6.89, 7.17], "O52": [6.26, 4.65, 7.89], "O53": [5.37, 1.07, 2.92], "O54": [9.03, 4.99, 6.86], "O55": [10.57, 6.73, 1.85], "O56": [10.1, 6.87, 8.51], "O57": [10.09, 3.06, 0.39], "O58": [6.09, 0.96, 6.67], "O59": [9.24, 8.35, 3.64], "O60": [0.41, 4.04, 2.4], "O61": [6.71, 10.44, 1.16], "O62": [7.72, 7.58, 1.28], "O63": [10.16, 8.82, 0.2], "O64": [8.83, 10.87, 4.72], "O65": [4.8, 6.33, 11.43], "O66": [9.67, 2.81, 5.3], "O67": [4.3, 3.73, 10.22], "O68": [3.55, 7.81, 4.91], "O69": [1.77, 8.99, 1.58], "O70": [2.76, 0.76, 2.15], "O71": [5.67, 1.89, 8.96], "O72": [5.43, 10.08, 8.53], "Zr73": [6.92, 5.76, 0.53], "Zr74": [5.48, 7.71, 4.08], "Zr75": [2.1, 3.29, 6.04], "Zr76": [3.45, 6.35, 6.39], "Zr77": [2.2, 3.52, 9.95], "Zr78": [5.98, 2.73, 10.94], "Zr79": [10.01, 8.99, 7.95], "Zr80": [4.66, 10.47, 6.44], "Zr81": [8.51, 6.56, 3.11], "Zr82": [-0.11, 6.03, 6.3], "Zr83": [7.44, 0.43, 2.96], "Zr84": [0.94, 1.93, 1.68], "Zr85": [8.24, 5.58, 8.99], "Zr86": [4.92, 5.52, 9.45], "Zr87": [8.14, 9.26, 0.3], "Zr88": [8.09, 9.03, 5.37], "Zr89": [9.41, 3.56, 3.41], "Zr90": [4.7, 10.61, 1.38], "Zr91": [6.38, 8.25, 8.31], "Zr92": [7.22, 0.53, 8.55], "Zr93": [1.25, 6.65, 9.27], "Zr94": [5.25, 2.88, 7.09], "Zr95": [7.05, 5.39, 6.02], "Zr96": [2.51, 9.1, 3.61], "Zr97": [10.63, 8.91, 2.32], "Zr98": [10.33, 5.08, 0.46], "Zr99": [10.6, 0.93, 4.9], "Zr100": [3.9, 0.38, 9.58], "Zr101": [9.94, 3.18, 7.4], "Zr102": [0.9, 9.53, 11.03], "Zr103": [3.56, 7.54, 0.77], "Zr104": [1.12, 0.43, 8.23], "Zr105": [6.09, 3.96, 3.24], "Zr106": [1.28, 5.77, 3.23], "Zr107": [3.61, 1.68, 3.81], "Tl108": [9.7, 1.86, 10.3]}}, "gap_in_hse06_ev": 5.35, "gap_in_r2scan_ev": 4.2, "levels": [{"charges": "0/−1", "above_valence_edge_in_hse06_ev": 0.95, "below_conduction_edge_in_hse06_ev": 4.4, "above_valence_edge_in_r2scan_ev": 0.29, "notes_on_hse06": ["Here the spin changes on the atoms beside the Tl, and hardly on the Tl itself."]}, {"charges": "−1/−2", "above_valence_edge_in_hse06_ev": 4.21, "below_conduction_edge_in_hse06_ev": 1.14, "above_valence_edge_in_r2scan_ev": 3.3}, {"charges": "−2/−3", "above_valence_edge_in_hse06_ev": 2.69, "below_conduction_edge_in_hse06_ev": 2.66, "above_valence_edge_in_r2scan_ev": 1.79}, {"charges": "−1/−3", "above_valence_edge_in_hse06_ev": 3.45, "below_conduction_edge_in_hse06_ev": 1.9, "above_valence_edge_in_r2scan_ev": 2.54}], "vertical_levels": [{"from_charge": "0", "to_charge": "−1", "above_valence_edge_in_hse06_ev": 2.53, "below_conduction_edge_in_hse06_ev": 2.82}, {"from_charge": "−1", "to_charge": "0", "above_valence_edge_in_hse06_ev": 0.11, "below_conduction_edge_in_hse06_ev": 5.24}, {"from_charge": "−1", "to_charge": "−2", "above_valence_edge_in_hse06_ev": 5.46, "below_conduction_edge_in_hse06_ev": -0.11, "notes_on_hse06": ["Here it lies within the conduction band."]}, {"from_charge": "−2", "to_charge": "−1", "above_valence_edge_in_hse06_ev": 2.84, "below_conduction_edge_in_hse06_ev": 2.51}, {"from_charge": "−2", "to_charge": "−3", "above_valence_edge_in_hse06_ev": 4.83, "below_conduction_edge_in_hse06_ev": 0.52}, {"from_charge": "−3", "to_charge": "−2", "above_valence_edge_in_hse06_ev": 1.07, "below_conduction_edge_in_hse06_ev": 4.28}], "u_by_charge_in_hse06_ev": {"−2": -1.52}, "states_in_hse06": [{"charge": "0", "unpaired_electrons": 1, "carriers": "on or beside the defect", "lowest_of_the_charges_tried_at_fermi_levels": "below 0.95 eV", "formation_energy_in_r2scan_ev": 10.48, "bonds_of_the_added_Tl": "O at 2.08, O at 2.15, O at 2.18, O at 2.41, O at 2.44, O at 2.46 Å", "atoms_with_most_spin": [{"atom": "O30", "spin": 0.53, "from_the_added_atom_angstrom": 2.4, "bonds": "Zr at 2.22, Zr at 2.23, Zr at 2.34, Tl at 2.44 Å"}, {"atom": "O49", "spin": 0.38, "from_the_added_atom_angstrom": 4.4, "bonds": "Zr at 2.12, Zr at 2.23, Zr at 2.25, Zr at 2.49 Å"}], "other_minima": [{"uncorrected_energy_over_this_in_hse06_ev": -0.37, "unpaired_electrons": 1, "carriers": "some trapped elsewhere in the film"}, {"uncorrected_energy_over_this_in_hse06_ev": 0.38, "unpaired_electrons": 1}], "unpaired_electrons_tried_in_either_method": [1], "starts": {"HSE06": 4, "r²SCAN": 8}, "largest_force_ev_per_angstrom": 0.021, "relaxed_positions_of_atoms_that_moved_over_0.15_angstrom": {"O3": [8.75, 1.53, 7.74], "O5": [4.37, 3.54, 3.53], "O7": [7.96, 9.34, 9.63], "O13": [3.98, 9.45, 11.31], "O21": [0.39, 0.47, 0.64], "O30": [10.31, -0.2, 9.36], "O32": [1.86, 2.5, 4.11], "O38": [7.99, 9.67, 7.27], "O49": [0.84, 8.83, 9.07], "O57": [10.13, 3.08, 0.62], "O61": [6.71, 10.29, 1.12], "Zr79": [9.79, 8.93, 8.05], "Zr102": [1.05, 9.58, 11.16]}}, {"charge": "−1", "unpaired_electrons": 0, "lowest_of_the_charges_tried_at_fermi_levels": "above 0.95 eV and below 3.45 eV", "formation_energy_in_r2scan_ev": 10.78, "correction_included_in_hse06_ev": 0.08, "bonds_of_the_added_Tl": "O at 2.06, O at 2.17, O at 2.20, O at 2.26, O at 2.49, O at 2.50 Å", "unpaired_electrons_tried_in_either_method": [0], "starts": {"HSE06": 1, "r²SCAN": 8}, "largest_force_ev_per_angstrom": 0.031, "relaxed_positions_of_atoms_that_moved_over_0.15_angstrom": {"O3": [8.66, 1.62, 7.68], "O5": [4.37, 3.52, 3.51], "O7": [7.98, 9.32, 9.64], "O10": [7.54, 1.34, 10.47], "O21": [0.41, 0.39, 0.71], "O26": [-0.07, 10.23, 6.96], "O32": [1.85, 2.47, 4.08], "O57": [10.12, 3.04, 0.58], "O61": [6.71, 10.29, 1.13], "Zr79": [9.84, 9.0, 8.15], "Tl108": [9.69, 1.81, 10.45]}}, {"charge": "−2", "unpaired_electrons": 1, "carriers": "on or beside the defect", "formation_energy_in_r2scan_ev": 14.08, "correction_included_in_hse06_ev": 0.29, "bonds_of_the_added_Tl": "O at 2.18, O at 2.36, O at 2.40, O at 2.49 Å", "atoms_with_most_spin": [{"atom": "Tl108", "spin": 0.38}, {"atom": "O57", "spin": 0.15, "from_the_added_atom_angstrom": 2.2, "bonds": "Zr at 2.01, Tl at 2.18, Zr at 2.25, Zr at 2.78 Å"}, {"atom": "O10", "spin": 0.15, "from_the_added_atom_angstrom": 2.4, "bonds": "Zr at 2.13, Zr at 2.19, Tl at 2.40, Zr at 2.70 Å"}, {"atom": "O30", "spin": 0.1, "from_the_added_atom_angstrom": 2.4, "bonds": "Zr at 2.13, Zr at 2.19, Zr at 2.32, Tl at 2.36 Å"}], "unpaired_electrons_tried_in_either_method": [1], "starts": {"HSE06": 1, "r²SCAN": 12}, "largest_force_ev_per_angstrom": 0.027, "relaxed_positions_of_atoms_that_moved_over_0.15_angstrom": {"O1": [0.69, 4.29, 7.14], "O3": [8.73, 1.59, 7.64], "O5": [4.39, 3.52, 3.53], "O7": [8.03, 9.16, 9.6], "O10": [7.31, 1.02, 10.54], "O13": [3.98, 9.42, 11.28], "O16": [0.49, 2.31, 9.05], "O17": [2.04, 2.74, 0.36], "O21": [0.44, 0.21, 0.89], "O26": [-0.06, 10.22, 6.94], "O31": [3.08, 1.94, 8.8], "O32": [1.87, 2.44, 4.05], "O34": [0.9, 1.7, 6.55], "O38": [7.98, 9.7, 7.29], "O49": [0.88, 8.58, 9.09], "O57": [10.16, 3.06, 0.75], "O60": [0.42, 4.14, 2.53], "O61": [6.65, 10.19, 1.22], "O69": [1.83, 8.84, 1.63], "O70": [2.86, 0.61, 2.27], "O71": [5.94, 2.21, 8.82], "O72": [5.52, 10.11, 8.66], "Zr79": [9.84, 8.97, 8.18], "Zr84": [1.01, 1.83, 1.85], "Zr97": [10.66, 9.08, 2.3], "Zr100": [3.8, 0.23, 9.65], "Zr105": [6.23, 3.97, 3.15], "Tl108": [9.58, 1.78, 10.55]}}, {"charge": "−3", "unpaired_electrons": 0, "carriers": "on or beside the defect", "lowest_of_the_charges_tried_at_fermi_levels": "above 3.45 eV", "formation_energy_in_r2scan_ev": 15.87, "correction_included_in_hse06_ev": 0.58, "bonds_of_the_added_Tl": "O at 2.48, Zr at 3.58 Å", "unpaired_electrons_tried_in_either_method": [0, 2], "starts": {"HSE06": 1, "r²SCAN": 15}, "largest_force_ev_per_angstrom": 0.02, "relaxed_positions_of_atoms_that_moved_over_0.15_angstrom": {"O1": [0.77, 4.3, 7.14], "O2": [6.27, 6.34, 2.71], "O3": [8.74, 1.74, 7.19], "O5": [4.32, 3.47, 3.65], "O6": [8.99, 3.79, 9.1], "O7": [8.15, 8.61, 9.49], "O9": [5.52, 8.74, 6.29], "O10": [7.8, 0.35, 10.3], "O11": [7.84, 4.96, 4.2], "O13": [3.61, 9.47, 11.29], "O14": [4.58, 1.13, 11.24], "O15": [2.0, 7.37, 10.94], "O16": [0.55, 2.29, 8.98], "O17": [1.88, 2.58, 0.37], "O18": [6.03, 4.1, 1.29], "O20": [6.27, 3.57, 5.66], "O21": [0.54, 0.04, 0.92], "O22": [4.49, 6.97, 8.04], "O23": [7.49, 7.32, 4.86], "O24": [0.86, 10.37, 3.65], "O25": [3.8, 10.36, 4.74], "O26": [-0.07, 10.2, 6.48], "O27": [2.95, 10.35, 7.75], "O30": [9.84, -0.07, 8.78], "O31": [3.34, 2.03, 8.82], "O32": [1.84, 2.26, 4.02], "O33": [6.42, 6.86, 9.81], "O34": [0.94, 1.69, 6.55], "O36": [10.16, 5.76, 4.21], "O37": [10.17, 1.91, 2.79], "O38": [7.93, 9.65, 7.2], "O39": [2.8, 6.02, 2.12], "O40": [9.06, 10.33, 1.67], "O42": [6.76, 9.56, 3.96], "O43": [2.78, 5.22, 9.2], "O44": [1.86, 10.93, 10.01], "O45": [7.58, 2.67, 3.29], "O49": [0.79, 8.62, 9.1], "O53": [5.41, 0.98, 2.76], "O55": [10.64, 6.89, 1.74], "O56": [10.14, 6.64, 8.49], "O57": [7.32, 1.8, 0.88], "O58": [5.97, 0.98, 6.8], "O59": [9.36, 8.48, 3.53], "O60": [0.3, 4.14, 2.26], "O61": [6.61, 9.94, 1.05], "O62": [7.9, 7.59, 1.19], "O63": [10.33, 8.86, 0.03], "O64": [8.86, 11.07, 4.44], "O66": [10.05, 3.03, 5.16], "O67": [4.21, 3.75, 10.53], "O69": [1.87, 8.7, 1.64], "O70": [2.91, 0.5, 2.31], "O71": [6.25, 2.19, 9.02], "O72": [5.43, 10.03, 8.72], "Zr74": [5.54, 7.9, 4.23], "Zr77": [2.16, 3.33, 10.03], "Zr79": [9.7, 8.76, 8.15], "Zr80": [4.57, 10.49, 6.6], "Zr81": [8.45, 6.73, 3.06], "Zr83": [7.48, 0.7, 2.58], "Zr84": [1.14, 1.61, 1.95], "Zr87": [8.29, 9.37, -0.02], "Zr88": [8.38, 9.25, 5.19], "Zr90": [4.78, 10.48, 1.32], "Zr92": [7.57, 0.67, 8.31], "Zr97": [10.69, 9.15, 2.14], "Zr98": [10.36, 5.34, 0.53], "Zr100": [3.7, 0.23, 9.62], "Zr102": [1.24, 9.37, 11.08], "Zr103": [3.5, 7.37, 0.93], "Zr104": [0.78, 0.31, 8.08], "Zr105": [6.12, 4.15, 3.27], "Zr107": [3.81, 1.58, 3.87], "Tl108": [9.46, 2.02, 11.06]}}]}